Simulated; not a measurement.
{"formula": "MnAs2", "space_group": "C2/m", "property": "magnetic ground state among collinear orders", "method": {"name": "r²SCAN", "program": "dft", "known_error": "On metals of V to Ni other than oxides and halides in our tests, it told rightly whether a magnet has a net moment or is an antiferromagnet in 82 of 96, made strong magnets' net moments 14% too large on average, and gave moments to 13 of 22 that have no magnetic order. Its competing phases and elements may have used any of our builds. Put on one zero, their energies agreed within 0.13 meV per atom in nine of ten, but about one magnetic run in fifty ended in another state."}, "notes": ["The moments are spins alone, and a site's is that within a sphere whose radius is about 0.4 of its atom's shortest bond.", "A label such as As1 counts that element's sites, in the structure's order.", "Plain r²SCAN's moments in the antiferromagnetic metals that we tested were about right where the measured ones are large, but 1 to 2 μB too high where those are about 2 μB or less. Plain r²SCAN also gives moments, small or large, to many metals that have no magnetic order.", "r²SCAN's large moments on Mn made several metals' volumes over 5% too large in our tests."], "caution": "Some of these results are doubtful; see the notes after them.", "structure": {"cell": {"a": 9.337, "b": 3.409, "c": 7.453, "beta": 120.87}, "sites": [["Mn", "4i", 0.1568, 0, 0.1947], ["As", "4i", 0.1508, 0, 0.5356], ["As", "4i", 0.4055, 0, 0.0987]], "relaxed_in": "r²SCAN", "starting_structure": "a calculated one from the Alexandria database"}, "values": {"magnetic_order": "antiferromagnetic", "kind_of_order_is_decided_in_this_method": false, "net_moment_μB_per_formula_unit": 0.0, "site_moments_μB": {"Mn": [3.19, -3.19], "As1": [0.16, -0.16]}, "list_of_orders": [{"order": "parallel spins", "energy_meV_per_magnetic_atom": 0}, {"order": "the ground state's order (spins opposed in all of the Mn–Mn pairs at 2.91 Å, none at 3.43 Å, none at 4.29 Å, all at 4.39 Å and none at 5.47 Å)", "energy_meV_per_magnetic_atom": 11.3}, {"order": "spins opposed in none of the Mn–Mn pairs at 2.91 Å, none at 3.43 Å, all at 4.29 Å, none at 4.39 Å and all at 5.47 Å", "energy_meV_per_magnetic_atom": 36}, {"order": "spins opposed in all of the Mn–Mn pairs at 2.91 Å, all at 3.43 Å, half at 4.29 Å, half at 4.39 Å and all at 5.47 Å", "energy_meV_per_magnetic_atom": 42}]}, "ground_state": {"method": "r²SCAN", "program": "dft", "energy_above_hull_meV_per_atom": 209}, "notes_on_the_results": {"notes": ["By their coarse meshes of k-points, the list's energies can be several meV off.", "Another structure of this formula, one built by analogy with a form of FeAs₂, in space group Pnnm, lies 188 meV per atom below the crystal.", "The magnetic order is undecided, since the lowest states are too close to rank with confidence. One of them has a net moment of 2.6 μB per formula unit, and the values are for another. Spins are opposed in all of the Mn–Mn pairs at 2.88 Å and in none at 3.41 Å. The spins form (001) layers 2.5 to 3.9 Å apart, two up and two down.", "This is the lowest state found from 13 collinear starts. The list's distances and energies, per Mn, are from rougher runs with fewer k-points, on the structure relaxed from parallel spins. With the two compared states relaxed and with the full k-points, this state lies 3.4 meV per Mn below parallel spins. The list leaves out further states, from +45 up.", "This order ends lower than in the list, after a relaxation that strains the crystal by up to 1.7% and shifts atoms by up to 0.05 Å."]}}